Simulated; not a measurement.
{"formula": "ScAu5", "space_group": "P-62m", "property": "relaxed structure and formation energy", "method": {"name": "r²SCAN", "program": "our DFT code", "known_error": "On alloys and other crystals with few anions or none in our tests, it missed measured formation enthalpies by 0.05 eV per atom and volumes by 1.5% on average. Its competing phases and elements may have used any of our builds. Put on one zero, their energies agreed within 0.13 meV per atom in nine of ten, but about one magnetic run in fifty ended in another state."}, "notes": ["A learned potential took the relaxation's first steps, and DFT finished it. No distortion of lower symmetry was looked for, except any that an order of spins or orbitals brings, so the crystal may be unstable against one.", "The values with spin–orbit coupling rest on a further run, with no atom moved. All the others leave it out. In our tests on six compounds, our DFT code and VASP differed by 0.01 eV per atom on average in the coupling's effect on the formation energy.", "The hull is built from a list of measured and predicted phases of these elements, in the same method. Most of those were relaxed by a learned potential and then loosely by DFT, which in a few left the potential's cell as it was.", "In our tests the cohesive energies of 22 transition metals missed by 0.4 eV per atom on average, and a compound carries its elements' errors in proportion.", "The states at the Fermi level are averaged over about 0.1 eV.", "A label such as Au1 counts that element's sites, in the structure's order.", "The formation energy is relative to hcp Sc (ferromagnetic in r²SCAN, unlike the real metal; the moments lower that metal by about 40 meV per Sc atom) and fcc Au."], "structure": {"cell": {"a": 5.037, "c": 4.881}, "sites": [["Sc", "1a", 0, 0, 0], ["Au", "2c", "1/3", "2/3", 0], ["Au", "3g", 0.3273, 0, 0.5]], "relaxed_in": "r²SCAN", "before_relaxation": {"source": "a calculated one from the Alexandria database", "space_group": "P-62m", "cell": {"a": 5.088, "c": 4.918}, "sites": [["Sc", "1a", 0, 0, 0], ["Au", "2c", "1/3", "2/3", 0], ["Au", "3g", 0.3274, 0, 0.5]]}}, "values": {"formation_energy_eV_per_atom": -0.415, "energy_above_hull_meV_per_atom": 71, "cohesive_energy_eV_per_atom": 3.94, "band_gap_eV": 0.0, "states_at_fermi_level_per_eV_per_atom": 0.54, "unenhanced_sommerfeld_coefficient_mJ_per_K2_per_mol_of_atoms": 1.27, "density_g_per_cm3": 15.94, "volume_Å3_per_atom": 17.88, "magnetic_order": "none", "formation_energy_with_spin_orbit_eV_per_atom": -0.425, "band_gap_with_spin_orbit_eV": 0.0, "states_at_fermi_level_with_spin_orbit_per_eV_per_atom": 0.46, "dimensions_of_bonding": 3, "is_polar": false, "nearest_neighbours_Å": {"Au–Au": 2.86, "Sc–Au": 2.91}, "neighbours": {"Sc": "12 Au (6 at 2.91 and 6 at 2.95 Å) [anticuboctahedron]", "Au1": "9 Au (3 at 2.91 and 6 at 2.97 Å) and 3 Sc at 2.91 Å [anticuboctahedron]", "Au2": "10 Au (2 at 2.86, 4 at 2.94 and 4 at 2.97 Å) and 2 Sc at 2.95 Å [anticuboctahedron]"}, "lowest_mixture_of_other_formulas": [{"formula": "ScAu4", "space_group": "I4/m", "share_of_atoms": 0.833, "formation_energy_eV_per_atom": -0.582, "structure_is_from": "the Materials Project"}, {"formula": "Au", "share_of_atoms": 0.167}], "energy_above_that_mixture_meV_per_atom": 71}, "notes_on_the_results": {"notes": ["Another structure of this formula, one from Alexandria in space group C2/m, lies 7 meV per atom below the crystal. That structure has a formation energy of −0.422 eV per atom and 17.8 Å³ per atom, and is listed with 6 atoms in its primitive cell. On its own mesh of k-points, that structure's gap is zero in r²SCAN.", "No lower state came from starting with parallel or opposed spins."]}, "run_times": {"relaxation_and_ground_state": ["The learned potential PET-MAD, first guess at the structure, which DFT may not use (6 atoms): 14 s on 4 vCPUs (AMD EPYC).", "Our DFT code, r²SCAN single point, 12 runs: from 6 s (6 atoms, 392 k-points, light settings) to 39 s (12 atoms, 168 k-points, spin-polarised, light settings) on 4 vCPUs (Intel Xeon), summing to 3.9 min.", "Our DFT code, r²SCAN relaxation (6 atoms, 8×8×8 k-mesh, 5 steps): 15 s on 4 vCPUs (Intel Xeon).", "Our DFT code, r²SCAN relaxation (6 atoms, 10×10×10 k-mesh, 4 steps): 12 s on 16 vCPUs (Intel Xeon).", "Our DFT code, r²SCAN single point with band energies (6 atoms, 8×8×8 k-mesh, bands at 188 k-points): 21 s on 4 vCPUs (Intel Xeon).", "Our DFT code, r²SCAN single point with density of states (6 atoms, 6×6×6 k-mesh, 12×12×12 k-mesh for the density of states): 20 s on 4 vCPUs (Intel Xeon).", "Our DFT code, r²SCAN+SOC single point with density of states (6 atoms, 6×6×6 k-mesh, 12×12×12 k-mesh for the density of states): 30 s on 16 vCPUs (Intel Xeon).", "Together these used 31 vCPU-minutes."]}}